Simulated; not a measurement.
{"subject": "Diffusion of Cl in place of Sc, with one Sc vacancy, along the Σ3 (112)[1-10] symmetric tilt boundary of Al3Sc (L12)", "series": ["Vacancies, alone or with a guest, diffusing along the Σ3 (112)[1-10] symmetric tilt boundary of Al3Sc (L12), in which the moving element changes", "Diffusion of Cl in place of Sc, with one Sc vacancy, along grain boundaries of Al3Sc (L12), in which the boundary changes"], "method": "Plane-wave PAW r²SCAN, at a cutoff of 360 eV, with no spin–orbit coupling, zero-point energy, tunnelling or entropy. The periodic cell has 240 sites and one defect, 13.6 Å from its images. Its size is fixed, as are the atoms at its second boundary, 12.8 Å away. The perfect crystal's cell has 108 sites, and meshes that are about as dense. A learned potential proposed the defect's forms and the hops between them, some of several atoms at once, within about 4.5 Å of the boundary. An optimiser of ours then relaxed on r²SCAN's forces the forms that might be lowest, and the forms and saddles of the lowest routes, aiming at 0.03 eV/Å, on 2 k-points and with a Gaussian smearing of 0.25 eV. Those runs had no spin. It passed by those of the host's hops that the potential, corrected by the case's DFT results, put about 0.3 eV or more under their route's top. For some lesser hop it found only a path that stays under the route's top, and no saddle. Hops in which atoms pass from site to site in a ring round the cell, or that take an antisite about half its width from the rest of the defect, were left out. Each relaxed hop was traced from end to end, in steps that move no atom by more than about 1 Å, so a short one may have no points but its ends and its top. No frequencies were calculated. Each energy is a single point on 15 k-points, with a search for lower electronic states, extrapolated from a smearing of 0.15 eV. There the program solves a few k-points and interpolates to the rest, and the search's trials take a coarser mesh. The other methods are such single points on r²SCAN's deciding structures, on 15 k-points, scaled to their own volume of Al3Sc: PBEsol (390 eV, lengths × 0.9961) and RPBE (390 eV, lengths × 1.0128). Lengths, charges and moments are r²SCAN's. A route is a chain of hops that carries Cl on without end, at least partly along the named direction, and its migration barrier is its highest point over that defect's lowest form. A guest and its vacancy or extra atom travel together, within about half the cell's width, so routes on which they part are left out. Of the host's atoms only Sc was sent from site to site, so forms and routes with antisites weren't sought, though any that turned up count. They could raise or lower the barrier. Each migration barrier counts from the lowest state in its own cell, so where the boundary binds the mover it can have a higher one than the crystal and still carry more.", "known_errors": "In random cases without a gap, a second search, twice as hard and on another potential, changed the easiest direction's value by 0.03 eV on average (2% of the mean value), and by over 0.1 eV in 4 of 32, and the other direction's by 0.02 eV on average (1% of the mean value), and by over 0.1 eV in 3 of 32. In tests, mostly of metals' grain boundaries, a new search in a cell of about twice the area changed the easiest direction's value by 0.15 eV on average (8% of the mean value), and by over 0.1 eV in 7 of 12, and the other direction's by 0.13 eV on average (6% of the mean value), and by over 0.1 eV in 3 of 11. One ordered boundary or interface at 0 K isn't a real one, which is more disordered and has many routes. ", "lab_check": "Too few measurements could be compared to pass or fail our migration barriers in conducting compounds. The mean error of r²SCAN was 1.56 eV for 3 loosely measured activation energies of guests in films of TiN (205% of their size, with all of ours too high). Such measurements disagree widely, and a film may have open gaps between its grains.", "clean_boundary": {"method": "r²SCAN", "crystal": "L12", "sigma": 3, "disorientation_deg": 60.0, "energy_J_m2": 0.94, "excess_volume_A": 0.29, "roomiest_hole_radius_A": 2.17, "roomiest_hole_radius_in_the_bulk_A": 2.04, "repeat_in_coincidence_cells": 2, "found_by": "A search of 9,263 trials on interatomic potentials, ranked by the learned PET-MAD, varied the grains' slide, the boundary's number of atoms and its repeat, at the crystal's composition. r²SCAN relaxed the lowest candidates, and this is the lowest of those that ended soundly, or the simplest that ties with it. Another form lies within 3% of its energy.", "parted_faces": "That work of separation is to the faces that its cut leaves. "}, "doubts": ["At the boundary a lone Sc vacancy's lowest route passes through antisites in r²SCAN. Those weren't sought systematically beside the guest, so the guest's barrier may be too high, and its values don't compare with that vacancy's.", "Some of these results are doubtful; see the notes after them."], "in_the_perfect_crystal": [{"defect": "Cl in place of Sc, with one Sc vacancy", "searched": {"PET-MAD": {"starts": 17, "forms": 38, "paths": 162}, "r²SCAN": {"forms": 9, "paths": 5}}, "forms": [{"form": "A", "Cl": {"neighbours_A": {"Al": [2.83, 2.84, 2.84, 2.85, 2.85, 2.86, 2.86, 2.86, 2.86, 2.88, 2.88, 2.88]}, "next_atom_beyond_those_A": 4.11, "Voronoi_volume_A3": 16.5, "from_the_nearest_Sc_site_A": 0.03, "Bader_charge_e": -1.07}, "emptiest_Sc_site_before_it_was_emptied": {"neighbours_A": {"Al": [2.89, 2.89, 2.89, 2.89, 2.89, 2.89, 2.89, 2.89, 2.89, 2.89, 2.89, 2.89]}, "next_atom_beyond_those_A": 4.09, "Voronoi_volume_A3": 17.1}, "nearest_atom_to_that_site_now_A": 2.81, "Cl_to_that_A": 7.11, "over_the_lowest_form_eV": {"r²SCAN": 0.0}}, {"form": "B", "Cl": {"neighbours_A": {"Al": [2.78, 2.79, 2.79, 2.79, 2.8, 2.86, 2.87, 2.93, 2.94, 2.94, 2.94, 3.01]}, "next_atom_beyond_those_A": 4.01, "Voronoi_volume_A3": 16.7, "from_the_nearest_Sc_site_A": 0.17, "Bader_charge_e": -1.07}, "emptiest_Sc_site_before_it_was_emptied": {"neighbours_A": {"Al": [2.89, 2.89, 2.89, 2.89, 2.89, 2.89, 2.89, 2.89, 2.89, 2.89, 2.89, 2.89]}, "next_atom_beyond_those_A": 4.09, "Voronoi_volume_A3": 17.1}, "nearest_atom_to_that_site_now_A": 2.8, "Cl_to_that_A": 5.61, "over_the_lowest_form_eV": {"r²SCAN": 0.05}}, {"form": "C", "Cl": {"neighbours_A": {"Al": [2.44, 2.46, 2.84, 2.86], "Sc": [2.71]}, "next_atom_beyond_those_A": 3.18, "Voronoi_volume_A3": 21.0, "from_the_nearest_Sc_site_A": 1.86, "Bader_charge_e": -1.05}, "antisites": ["Al on Sc, 4.1 Å from the empty site"], "atoms_between_sites": ["Cl"], "element_of_the_empty_site": "Sc", "emptiest_Sc_site_before_it_was_emptied": {"neighbours_A": {"Al": [2.89, 2.89, 2.89, 2.89, 2.89, 2.89, 2.89, 2.89, 2.89, 2.89, 2.89, 2.89]}, "next_atom_beyond_those_A": 4.09, "Voronoi_volume_A3": 17.1}, "nearest_atom_to_that_site_now_A": 0.1, "Cl_to_that_A": 3.43, "host_atoms_well_off_their_sites": 1, "over_the_lowest_form_eV": {"r²SCAN": 0.08}}, {"form": "D", "Cl": {"neighbours_A": {"Sc": [2.41], "Al": [2.66, 2.67, 2.69, 2.95, 2.95, 3.02, 3.03, 3.09, 3.14, 3.15]}, "next_atom_beyond_those_A": 3.21, "Voronoi_volume_A3": 16.8, "from_the_nearest_Sc_site_A": 0.46, "Bader_charge_e": -1.07}, "antisites": ["Al on Sc, 5.8 Å from the empty site", "Sc on Al, 2.9 Å from the empty site"], "element_of_the_empty_site": "Sc", "emptiest_Sc_site_before_it_was_emptied": {"neighbours_A": {"Al": [2.89, 2.89, 2.89, 2.89, 2.89, 2.89, 2.89, 2.89, 2.89, 2.89, 2.89, 2.89]}, "next_atom_beyond_those_A": 4.09, "Voronoi_volume_A3": 17.1}, "nearest_atom_to_that_site_now_A": 0.11, "Cl_to_that_A": 3.64, "host_atoms_well_off_their_sites": 2, "over_the_lowest_form_eV": {"r²SCAN": 2.02}}], "main_hops": [{"hop": 1, "between_forms": ["D", "one that isn't listed"], "atoms_that_move_A": [["Cl", 3.03]], "Cl_at_the_top": {"neighbours_A": {"Al": [2.25, 2.37, 2.38], "Sc": [2.37]}, "next_atom_beyond_those_A": 3.38, "Voronoi_volume_A3": 20.1, "Bader_charge_e": -1.21}, "top_over_the_lowest_form_eV": {"r²SCAN": 2.45}}, {"hop": 2, "between_forms": ["one that isn't listed", "one that isn't listed"], "atoms_that_move_A": [["Sc", 2.77], ["Cl", 1.59]], "Cl_at_the_top": {"neighbours_A": {"Al": [2.4, 2.41], "Sc": [2.43]}, "next_atom_beyond_those_A": 2.74, "Voronoi_volume_A3": 17.8, "Bader_charge_e": -1.15}, "top_over_the_lowest_form_eV": {"r²SCAN": 2.46}}, {"hop": 3, "between_forms": ["C", "D"], "atoms_that_move_A": [["Sc", 2.71], ["Cl", 1.59]], "Cl_at_the_top": {"neighbours_A": {"Sc": [2.45], "Al": [2.48, 2.48]}, "next_atom_beyond_those_A": 2.84, "Voronoi_volume_A3": 17.5, "Bader_charge_e": -1.09}, "top_over_its_two_ends_eV": {"r²SCAN": [2.44, 0.5]}, "top_over_the_lowest_form_eV": {"r²SCAN": 2.52}}], "lowest_route_in_any_direction": {"hops_in_a_repeat": 16, "repeat_A": 4.09, "highest_hop": 3, "migration_barrier_eV": {"r²SCAN": 2.52, "PBEsol": 2.56, "RPBE": 2.34}}}], "at_the_boundary": [{"defect": "Cl in place of Sc, with one Sc vacancy", "searched": {"PET-MAD": {"starts": 138, "forms": 218, "paths": 638}, "r²SCAN": {"forms": 38, "paths": 20, "further_tops_looked_at": 23}}, "forms": [{"form": "A", "Cl": {"height_A": 0.61, "neighbours_A": {"Al": [2.43], "Sc": [2.55]}, "next_atom_beyond_those_A": 2.88, "Voronoi_volume_A3": 22.3, "from_the_nearest_Sc_site_A": 0.98, "Bader_charge_e": -0.96}, "emptiest_Sc_site_before_it_was_emptied": {"height_A": 0.12, "neighbours_A": {"Al": [2.88, 2.88, 2.88, 2.88, 2.96, 2.96, 3.18, 3.18, 3.18, 3.58, 3.58], "Sc": [3.05, 3.05, 3.56]}, "next_atom_beyond_those_A": 4.13, "Voronoi_volume_A3": 19.8}, "nearest_atom_to_that_site_now_A": 0.76, "Cl_to_that_A": 6.25, "host_atoms_well_off_their_sites": 1, "over_the_lowest_form_eV": {"r²SCAN": 0.0}}, {"form": "B", "Cl": {"height_A": 0.5, "neighbours_A": {"Al": [2.28, 2.34]}, "next_atom_beyond_those_A": 2.98, "Voronoi_volume_A3": 24.5, "from_the_nearest_Sc_site_A": 1.57, "Bader_charge_e": -1.03}, "emptiest_Sc_site_before_it_was_emptied": {"height_A": 0.12, "neighbours_A": {"Al": [2.88, 2.88, 2.88, 2.88, 2.96, 2.96, 3.18, 3.18, 3.18, 3.58, 3.58], "Sc": [3.05, 3.05, 3.56]}, "next_atom_beyond_those_A": 4.13, "Voronoi_volume_A3": 19.8}, "nearest_atom_to_that_site_now_A": 1.71, "Cl_to_that_A": 1.71, "over_the_lowest_form_eV": {"r²SCAN": 0.66}}, {"form": "C", "Cl": {"height_A": 0.71, "neighbours_A": {"Al": [2.45, 2.9], "Sc": [2.58, 2.73, 3.05]}, "next_atom_beyond_those_A": 3.24, "Voronoi_volume_A3": 20.0, "from_the_nearest_Sc_site_A": 0.87}, "emptiest_Sc_site_before_it_was_emptied": {"height_A": 1.96, "neighbours_A": {"Al": [2.76, 2.77, 2.78, 2.78, 2.81, 2.83, 2.83, 2.88, 2.89, 2.9, 2.98]}, "next_atom_beyond_those_A": 3.83, "Voronoi_volume_A3": 16.8}, "nearest_atom_to_that_site_now_A": 2.1, "Cl_to_that_A": 4.48, "over_the_lowest_form_eV": {"r²SCAN": 0.79}}, {"form": "D", "Cl": {"height_A": 0.69, "neighbours_A": {"Al": [2.34, 2.48, 2.64]}, "next_atom_beyond_those_A": 3.03, "Voronoi_volume_A3": 21.5, "from_the_nearest_Sc_site_A": 1.28}, "antisites": ["Sc on Al, 3.0 Å from the empty site"], "atoms_between_sites": ["Al", "Cl"], "element_of_the_empty_site": "Sc", "emptiest_Sc_site_before_it_was_emptied": {"height_A": 1.96, "neighbours_A": {"Al": [2.76, 2.77, 2.78, 2.78, 2.81, 2.83, 2.83, 2.88, 2.89, 2.9, 2.98]}, "next_atom_beyond_those_A": 3.83, "Voronoi_volume_A3": 16.8}, "nearest_atom_to_that_site_now_A": 2.55, "Cl_to_that_A": 5.11, "host_atoms_well_off_their_sites": 2, "over_the_lowest_form_eV": {"r²SCAN": 2.2}}, {"form": "E", "Cl": {"height_A": 0.29, "neighbours_A": {"Al": [2.39, 2.41]}, "next_atom_beyond_those_A": 2.75, "Voronoi_volume_A3": 24.3, "from_the_nearest_Sc_site_A": 1.37}, "antisites": ["Sc on Al, 3.0 Å from the empty site"], "atoms_between_sites": ["Al", "Cl"], "element_of_the_empty_site": "Sc", "emptiest_Sc_site_before_it_was_emptied": {"height_A": 1.96, "neighbours_A": {"Al": [2.76, 2.77, 2.78, 2.78, 2.81, 2.83, 2.83, 2.88, 2.89, 2.9, 2.98]}, "next_atom_beyond_those_A": 3.83, "Voronoi_volume_A3": 16.8}, "nearest_atom_to_that_site_now_A": 2.5, "Cl_to_that_A": 4.5, "host_atoms_well_off_their_sites": 2, "over_the_lowest_form_eV": {"r²SCAN": 2.65}}], "main_hops": [{"hop": 1, "between_forms": ["one that isn't listed", "A"], "atoms_that_move_A": [["Sc", 4.38], ["Cl", 1.84]], "Cl_at_the_top": {"height_A": 1.74, "neighbours_A": {"Sc": [2.37, 2.53, 2.66], "Al": [2.38, 2.67, 2.84]}, "next_atom_beyond_those_A": 3.06, "Voronoi_volume_A3": 16.1}, "top_over_the_lowest_form_eV": {"r²SCAN": 3.08}}, {"hop": 2, "between_forms": ["one that isn't listed", "one that isn't listed"], "atoms_that_move_A": [["Sc", 3.06], ["Al", 2.63]], "Sc_at_the_top": {"height_A": 1.45, "neighbours_A": {"Al": [2.64, 2.72, 2.83, 2.86, 2.9, 3.1, 3.17]}, "next_atom_beyond_those_A": 3.37, "Voronoi_volume_A3": 21.5, "Bader_charge_e": 1.31}, "top_over_the_lowest_form_eV": {"r²SCAN": 3.11}}, {"hop": 3, "between_forms": ["E", "one that isn't listed"], "atoms_that_move_A": [["Al", 3.05], ["Sc", 2.8], ["Cl", 2.29]], "Cl_at_the_top": {"height_A": 0.83, "neighbours_A": {"Al": [2.5, 2.69, 2.85], "Sc": [2.5]}, "next_atom_beyond_those_A": 3.24, "Voronoi_volume_A3": 21.5}, "top_over_the_lowest_form_eV": {"r²SCAN": 3.11}}, {"hop": 4, "between_forms": ["D", "E"], "atoms_that_move_A": [["Al", 3.0], ["Cl", 1.03]], "Cl_at_the_top": {"height_A": 0.3, "neighbours_A": {"Al": [2.38, 2.38]}, "next_atom_beyond_those_A": 2.84, "Voronoi_volume_A3": 23.4}, "top_over_its_two_ends_eV": {"r²SCAN": [0.91, 0.47]}, "top_over_the_lowest_form_eV": {"r²SCAN": 3.12}}, {"hop": 5, "between_forms": ["B", "C"], "atoms_that_move_A": [["Sc", 3.96], ["Cl", 2.13]], "Cl_at_the_top": {"height_A": 0.41, "neighbours_A": {"Al": [2.33, 2.49], "Sc": [2.6]}, "next_atom_beyond_those_A": 3.12, "Voronoi_volume_A3": 23.4}, "top_over_its_two_ends_eV": {"r²SCAN": [2.57, 2.44]}, "top_over_the_lowest_form_eV": {"r²SCAN": 3.23}}], "lowest_route_along_[1-10]": {"hops_in_a_repeat": 46, "repeat_A": {"[1-10]": 11.56, "[11-1]": 0.0}, "highest_hop": 4, "migration_barrier_eV": {"r²SCAN": 3.12, "PBEsol": 3.32, "RPBE": 2.84}}, "lowest_route_along_[11-1]": {"hops_in_a_repeat": 20, "repeat_A": {"[1-10]": 0.0, "[11-1]": 7.08}, "highest_hop": 5, "migration_barrier_eV": {"r²SCAN": 3.23, "PBEsol": 3.32, "RPBE": 2.9}}}], "result": {"in the perfect crystal": {"migration_barrier_eV": {"r²SCAN": 2.52, "PBEsol": 2.56, "RPBE": 2.34}}, "along [1-10]": {"migration_barrier_eV": {"r²SCAN": 3.12, "PBEsol": 3.32, "RPBE": 2.84}}, "along [11-1]": {"migration_barrier_eV": {"r²SCAN": 3.23, "PBEsol": 3.32, "RPBE": 2.9}}, "segregation_energy_eV_negative_if_bound": {"r²SCAN": -3.24, "PBEsol": -2.72, "RPBE": -2.56}, "easiest_top_over_the_lowest_state_in_the_perfect_crystal_eV": {"r²SCAN": -0.13, "PBEsol": 0.6, "RPBE": 0.29}, "easiest_direction_less_the_perfect_crystal_eV": {"r²SCAN": 0.6, "PBEsol": 0.76, "RPBE": 0.5}, "agreement": "The methods agree on the sign. In r²SCAN, PBEsol and RPBE the migration barrier is higher along the boundary. They span 0.26 eV, or 34% of the largest.", "with_the_segregation_energy_counted": {"about": "That difference plus the segregation energy is the change in the activation energy of the flux that this defect carries, while it's dilute and in equilibrium with the perfect crystal. A strongly bound one soon fills its sites, and then gains less. Another defect may carry more.", "easiest_direction_less_the_perfect_crystal_eV": {"r²SCAN": -2.65, "PBEsol": -1.96, "RPBE": -2.05}, "agreement": "The methods agree on the sign. In r²SCAN, PBEsol and RPBE that flux has a lower activation energy along the boundary. They span 0.69 eV, or 26% of the largest."}, "log10_rates": {"about": "The common logarithm of (kT/h) exp(−E/kT), per second, with that migration barrier as E. The prefactor is assumed, and entropies and correlation are left out, so it may be off by a few powers of ten. It's for a defect that is already there.", "at_100_C": {"easiest direction": {"r²SCAN": -29.2, "PBEsol": -31.9, "RPBE": -25.5, "spread": 6.4}, "perfect crystal": {"r²SCAN": -21.1, "PBEsol": -21.7, "RPBE": -18.7, "spread": 3.0}}, "at_400_C": {"easiest direction": {"r²SCAN": -10.2, "PBEsol": -11.7, "RPBE": -8.1, "spread": 3.6}, "perfect crystal": {"r²SCAN": -5.7, "PBEsol": -6.0, "RPBE": -4.4, "spread": 1.6}}}}, "structures": {"of": "Cl in place of Sc, with one Sc vacancy, at the boundary, relaxed in r²SCAN", "cell_A": [[11.5587, 7.0782, 0.0], [-11.5587, 7.0782, 0.0], [0.0, 0.0, 25.6101]], "boundary_at_z_A": 12.81, "symbols": "Al Al Al Al Al Al Al Al Al Al Al Al Al Al Al Al Al Al Al Al Al Al Al Al Al Al Al Al Al Al Sc Sc Sc Sc Sc Sc Sc Sc Sc Sc Al Al Al Al Al Al Al Al Al Al Al Al Al Al Al Al Al Al Al Al Al Al Al Al Al Al Al Al Al Al Al Al Al Al Al Al Al Al Al Al Al Al Al Al Al Al Al Al Al Al Al Al Al Al Al Al Al Al Al Al Al Al Al Al Al Al Al Al Al Al Al Al Al Al Al Al Al Al Al Al Al Al Al Al Al Al Al Al Al Al Al Al Al Al Al Al Al Al Al Al Al Al Al Al Al Al Al Al Al Al Al Al Al Al Al Al Al Al Al Al Al Al Al Al Al Al Al Al Al Al Al Al Al Al Al Al Al Al Al Al Al Al Al Al Al Al Al Al Al Al Sc Sc Sc Sc Sc Sc Sc Sc Sc Sc Sc Sc Sc Sc Sc Sc Sc Sc Sc Sc Sc Sc Sc Sc Sc Sc Sc Sc Sc Sc Sc Sc Sc Sc Sc Sc Sc Sc Sc Sc Sc Sc Sc Sc Sc Sc Sc Sc Cl", "lowest_form_A": [[4.39, 4.61, 0.35], [7.17, 4.61, 0.35], [1.48, 4.7, 0.42], [10.07, 4.7, 0.42], [5.78, 2.12, 0.87], [1.39, 7.02, 1.83], [10.17, 7.02, 1.83], [7.18, 6.94, 1.86], [4.37, 6.94, 1.86], [5.78, 4.84, 23.7], [0.0, 4.73, 23.75], [10.0, 0.05, 24.72], [7.21, 0.09, 24.72], [4.35, 0.09, 24.72], [1.56, 0.05, 24.72], [4.39, 11.69, 0.35], [7.17, 11.69, 0.35], [1.48, 11.78, 0.42], [10.07, 11.78, 0.42], [5.78, 9.2, 0.87], [1.39, 14.1, 1.83], [10.17, 14.1, 1.83], [7.18, 14.02, 1.86], [4.37, 14.02, 1.86], [5.78, 11.91, 23.7], [0.0, 11.81, 23.75], [10.0, 7.13, 24.72], [7.21, 7.17, 24.72], [4.35, 7.17, 24.72], [1.56, 7.13, 24.72], [0.0, 2.24, 0.12], [2.96, 2.21, 0.86], [8.6, 2.21, 0.86], [2.88, 4.8, 23.65], [8.68, 4.8, 23.65], [0.0, 9.32, 0.12], [2.96, 9.29, 0.86], [8.6, 9.29, 0.86], [2.88, 11.88, 23.65], [8.68, 11.88, 23.65], [8.66, 4.55, 2.74], [2.9, 4.54, 2.74], [1.43, 2.2, 3.42], [10.14, 2.19, 3.42], [7.22, 2.18, 3.48], [4.34, 2.18, 3.48], [0.0, 6.94, 4.35], [5.78, 6.92, 4.36], [1.46, 4.57, 5.22], [10.12, 4.57, 5.21], [7.23, 4.57, 5.22], [4.34, 4.56, 5.23], [8.68, 2.2, 6.0], [2.9, 2.2, 5.98], [4.34, 6.89, 6.87], [7.23, 6.89, 6.86], [10.12, 6.9, 6.86], [1.46, 6.9, 6.86], [0.01, 4.54, 7.74], [5.79, 4.53, 7.76], [7.25, 2.16, 8.51], [4.35, 2.15, 8.47], [10.12, 2.16, 8.48], [1.45, 2.15, 8.45], [8.68, 6.85, 9.39], [2.9, 6.85, 9.39], [1.45, 4.58, 10.46], [10.14, 4.58, 10.37], [7.27, 4.58, 10.52], [4.35, 4.6, 10.53], [5.79, 2.18, 10.9], [0.0, 2.18, 10.88], [1.51, 6.9, 11.91], [4.32, 6.96, 11.94], [7.26, 6.95, 11.94], [10.07, 6.96, 11.92], [7.12, 2.57, 13.16], [4.37, 2.53, 13.12], [10.14, -0.18, 11.92], [1.41, 2.56, 13.12], [5.8, 5.04, 13.66], [10.09, 0.26, 14.61], [1.39, 0.19, 14.64], [4.33, 0.19, 14.66], [7.14, 0.22, 14.67], [2.87, 2.57, 15.51], [8.65, 2.56, 15.46], [10.08, 4.92, 16.35], [1.44, 4.93, 16.31], [4.33, 4.96, 16.28], [7.22, 4.94, 16.27], [-0.01, 0.18, 17.16], [5.76, 0.18, 17.16], [10.11, 2.52, 18.04], [1.43, 2.53, 18.04], [4.31, 2.54, 18.04], [7.23, 2.54, 18.02], [2.88, 4.89, 18.81], [8.66, 4.88, 18.8], [7.22, 0.18, 19.66], [4.32, 0.17, 19.67], [1.43, 0.17, 19.69], [10.11, 0.17, 19.68], [-0.01, 2.5, 20.56], [5.77, 2.52, 20.56], [4.33, 4.89, 21.28], [7.22, 4.89, 21.28], [1.43, 4.87, 21.29], [10.12, 4.87, 21.29], [2.9, 0.15, 22.2], [8.65, 0.14, 22.2], [10.06, 2.39, 23.19], [1.49, 2.39, 23.19], [4.36, 2.42, 23.3], [7.19, 2.42, 23.3], [8.66, 11.63, 2.74], [2.9, 11.62, 2.74], [1.43, 9.27, 3.41], [10.14, 9.27, 3.42], [7.23, 9.26, 3.47], [4.34, 9.25, 3.47], [0.0, 14.02, 4.34], [5.79, 14.01, 4.36], [1.46, 11.65, 5.21], [10.12, 11.65, 5.22], [7.23, 11.65, 5.23], [4.35, 11.65, 5.22], [8.68, 9.28, 5.98], [2.89, 9.28, 5.98], [4.34, 13.98, 6.86], [7.24, 13.98, 6.88], [10.12, 13.98, 6.87], [1.46, 13.98, 6.86], [0.01, 11.61, 7.74], [5.79, 11.61, 7.75], [7.24, 9.22, 8.45], [4.35, 9.23, 8.44], [10.12, 9.23, 8.45], [1.45, 9.24, 8.45], [8.68, 13.96, 9.43], [2.9, 13.94, 9.38], [1.49, 11.68, 10.39], [10.12, 11.67, 10.49], [7.25, 11.7, 10.54], [4.36, 11.68, 10.47], [5.8, 9.28, 10.87], [0.05, 9.31, 10.88], [1.49, 14.05, 11.93], [4.31, 14.03, 11.93], [7.24, 14.04, 11.95], [11.54, 12.09, 13.67], [7.2, 9.6, 13.12], [4.41, 9.66, 13.11], [10.14, 9.61, 13.12], [1.65, 9.32, 13.14], [5.74, 12.12, 13.64], [10.14, 7.24, 14.63], [1.33, 7.23, 14.7], [4.36, 7.31, 14.66], [7.2, 7.27, 14.66], [2.89, 9.69, 15.56], [8.66, 9.65, 15.52], [10.12, 12.04, 16.26], [1.44, 12.02, 16.36], [4.32, 12.03, 16.28], [7.2, 12.03, 16.28], [-0.02, 7.26, 17.17], [5.77, 7.26, 17.15], [10.11, 9.61, 18.03], [1.44, 9.61, 18.05], [4.33, 9.61, 18.04], [7.22, 9.61, 18.03], [2.88, 11.96, 18.81], [8.66, 11.97, 18.8], [7.22, 7.25, 19.67], [4.32, 7.25, 19.67], [1.43, 7.25, 19.68], [10.11, 7.25, 19.69], [-0.01, 9.58, 20.56], [5.78, 9.6, 20.56], [4.33, 11.97, 21.28], [7.23, 11.98, 21.28], [1.43, 11.95, 21.29], [10.12, 11.95, 21.29], [2.9, 7.22, 22.2], [8.65, 7.22, 22.2], [10.06, 9.47, 23.19], [1.49, 9.47, 23.19], [4.36, 9.5, 23.3], [7.2, 9.5, 23.3], [5.78, 4.54, 2.77], [0.0, 4.59, 2.77], [8.68, 6.93, 4.35], [2.89, 6.93, 4.36], [0.01, 2.2, 5.97], [5.79, 2.19, 6.01], [2.9, 4.53, 7.77], [8.67, 4.54, 7.74], [5.79, 6.87, 9.38], [0.01, 6.88, 9.37], [2.89, 2.19, 10.81], [8.73, 2.18, 10.94], [2.89, 4.94, 13.72], [5.74, 2.59, 15.58], [-0.01, 2.58, 15.56], [2.87, 0.2, 17.18], [8.66, 0.19, 17.14], [-0.01, 4.89, 18.81], [5.77, 4.89, 18.81], [8.65, 2.51, 20.58], [2.89, 2.51, 20.58], [5.78, 0.15, 22.14], [-0.0, 0.12, 22.22], [5.78, 11.62, 2.77], [0.0, 11.67, 2.77], [8.68, 14.01, 4.36], [2.89, 14.0, 4.35], [0.0, 9.28, 5.97], [5.79, 9.27, 5.99], [2.91, 11.62, 7.75], [8.68, 11.62, 7.78], [5.8, 13.96, 9.37], [0.01, 13.96, 9.37], [8.67, 9.26, 10.81], [2.92, 9.27, 10.79], [-2.75, 11.93, 13.65], [8.64, 12.02, 13.7], [2.76, 11.98, 13.69], [5.78, 9.68, 15.56], [-0.01, 9.67, 15.54], [2.88, 7.26, 17.17], [8.66, 7.27, 17.17], [-0.01, 11.96, 18.83], [5.77, 11.97, 18.81], [8.66, 9.59, 20.58], [2.89, 9.58, 20.59], [5.78, 7.23, 22.15], [-0.0, 7.2, 22.22], [-0.02, 11.07, 13.41]], "top_of_the_easiest_route_A": [[4.39, 4.61, 0.35], [7.17, 4.61, 0.35], [1.48, 4.7, 0.42], [10.07, 4.7, 0.42], [5.78, 2.12, 0.87], [1.39, 7.02, 1.83], [10.17, 7.02, 1.83], [7.18, 6.94, 1.86], [4.37, 6.94, 1.86], [5.78, 4.84, 23.7], [0.0, 4.73, 23.75], [10.0, 0.05, 24.72], [7.21, 0.09, 24.72], [4.35, 0.09, 24.72], [1.56, 0.05, 24.72], [4.39, 11.69, 0.35], [7.17, 11.69, 0.35], [1.48, 11.78, 0.42], [10.07, 11.78, 0.42], [5.78, 9.2, 0.87], [1.39, 14.1, 1.83], [10.17, 14.1, 1.83], [7.18, 14.02, 1.86], [4.37, 14.02, 1.86], [5.78, 11.91, 23.7], [0.0, 11.81, 23.75], [10.0, 7.13, 24.72], [7.21, 7.17, 24.72], [4.35, 7.17, 24.72], [1.56, 7.13, 24.72], [0.0, 2.24, 0.12], [2.96, 2.21, 0.86], [8.6, 2.21, 0.86], [2.88, 4.8, 23.65], [8.68, 4.8, 23.65], [0.0, 9.32, 0.12], [2.96, 9.29, 0.86], [8.6, 9.29, 0.86], [2.88, 11.88, 23.65], [8.68, 11.88, 23.65], [8.66, 4.55, 2.74], [2.9, 4.56, 2.72], [1.41, 2.2, 3.39], [10.13, 2.21, 3.41], [7.22, 2.18, 3.46], [4.33, 2.18, 3.45], [-0.01, 6.97, 4.33], [5.78, 6.95, 4.34], [1.42, 4.59, 5.16], [10.11, 4.59, 5.22], [7.24, 4.58, 5.2], [4.33, 4.58, 5.17], [8.66, 2.23, 5.96], [2.87, 2.2, 5.94], [4.32, 6.94, 6.83], [7.24, 6.93, 6.83], [10.12, 6.92, 6.86], [1.42, 6.95, 6.84], [-0.03, 4.57, 7.65], [5.77, 4.56, 7.65], [7.18, 2.19, 8.44], [4.31, 2.17, 8.41], [10.07, 2.21, 8.46], [1.43, 2.18, 8.41], [8.69, 6.94, 9.37], [2.88, 6.94, 9.35], [1.37, 4.61, 10.07], [10.02, 4.68, 10.43], [7.12, 4.66, 10.48], [4.28, 4.64, 9.95], [5.74, 2.11, 10.87], [0.04, 2.33, 10.89], [1.4, 7.31, 11.5], [5.8, 5.23, 14.06], [7.29, 7.02, 11.87], [10.05, 7.04, 11.93], [7.09, 2.53, 13.14], [3.91, 1.78, 13.3], [10.01, 2.4, 13.18], [1.38, 2.6, 13.2], [4.39, 7.37, 14.84], [10.25, 0.11, 14.63], [1.45, 0.13, 14.64], [4.53, -0.07, 14.82], [7.25, 0.18, 14.66], [2.82, 2.66, 15.59], [8.65, 2.54, 15.54], [10.15, 4.89, 16.22], [1.47, 4.9, 16.36], [4.29, 4.93, 16.34], [7.25, 4.9, 16.34], [0.02, 0.13, 17.18], [5.81, 0.18, 17.22], [10.13, 2.51, 18.01], [1.45, 2.5, 18.08], [4.34, 2.52, 18.05], [7.23, 2.51, 18.03], [2.89, 4.86, 18.84], [8.7, 4.86, 18.81], [7.26, 0.16, 19.68], [4.34, 0.16, 19.69], [1.45, 0.14, 19.7], [10.13, 0.16, 19.69], [0.01, 2.49, 20.59], [5.79, 2.51, 20.57], [4.34, 4.88, 21.3], [7.24, 4.88, 21.29], [1.44, 4.86, 21.31], [10.13, 4.86, 21.29], [2.91, 0.14, 22.21], [8.66, 0.14, 22.2], [10.06, 2.39, 23.19], [1.5, 2.39, 23.2], [4.36, 2.42, 23.31], [7.2, 2.42, 23.3], [8.65, 11.63, 2.74], [2.9, 11.63, 2.74], [1.42, 9.29, 3.42], [10.12, 9.28, 3.4], [7.21, 9.26, 3.47], [4.33, 9.26, 3.48], [-0.01, 14.03, 4.34], [5.77, 14.01, 4.34], [1.44, 11.65, 5.23], [10.09, 11.66, 5.19], [7.21, 11.65, 5.22], [4.32, 11.64, 5.23], [8.67, 9.3, 5.98], [2.87, 9.3, 6.02], [4.31, 13.97, 6.85], [7.21, 13.99, 6.84], [10.07, 14.02, 6.82], [1.43, 13.98, 6.87], [-0.0, 11.63, 7.79], [5.76, 11.6, 7.75], [7.23, 9.27, 8.48], [4.28, 9.25, 8.61], [10.13, 9.28, 8.44], [1.46, 9.27, 8.62], [8.62, 14.0, 9.38], [2.91, 13.94, 9.39], [1.58, 11.6, 10.5], [10.1, 11.75, 10.43], [7.18, 11.66, 10.48], [4.34, 11.51, 10.47], [5.8, 9.18, 10.91], [-0.11, 9.41, 10.91], [1.6, 14.09, 11.94], [4.39, 13.8, 11.85], [7.23, 14.04, 11.92], [10.03, 14.11, 11.9], [7.23, 9.62, 13.12], [4.39, 9.59, 13.08], [10.2, 9.54, 13.19], [1.68, 9.47, 12.99], [5.84, 12.02, 13.64], [10.21, 7.18, 14.64], [1.6, 7.3, 14.76], [4.55, 3.96, 12.37], [7.26, 7.35, 14.66], [2.95, 9.65, 15.55], [8.72, 9.68, 15.55], [10.18, 11.99, 16.28], [1.43, 11.98, 16.23], [4.32, 11.94, 16.38], [7.26, 12.02, 16.29], [0.02, 7.22, 17.18], [5.81, 7.25, 17.19], [10.13, 9.59, 18.07], [1.45, 9.59, 18.02], [4.36, 9.6, 18.07], [7.26, 9.6, 18.05], [2.89, 11.94, 18.82], [8.7, 11.95, 18.81], [7.26, 7.24, 19.69], [4.35, 7.24, 19.7], [1.44, 7.24, 19.72], [10.13, 7.22, 19.69], [0.0, 9.57, 20.57], [5.79, 9.6, 20.58], [4.34, 11.96, 21.29], [7.24, 11.97, 21.29], [1.43, 11.93, 21.3], [10.13, 11.94, 21.3], [2.91, 7.22, 22.21], [8.66, 7.22, 22.2], [10.06, 9.47, 23.2], [1.5, 9.47, 23.2], [4.36, 9.5, 23.32], [7.2, 9.5, 23.32], [5.78, 4.54, 2.76], [-0.01, 4.6, 2.75], [8.67, 6.94, 4.34], [2.87, 6.95, 4.36], [-0.01, 2.22, 5.94], [5.76, 2.2, 5.96], [2.85, 4.55, 7.57], [8.66, 4.58, 7.78], [5.81, 6.91, 9.26], [-0.11, 6.93, 9.26], [8.59, 2.27, 10.82], [8.62, 4.92, 13.69], [2.88, 2.23, 10.79], [5.71, 2.54, 15.56], [0.0, 2.5, 15.65], [2.89, 0.16, 17.2], [8.71, 0.16, 17.17], [0.0, 4.87, 18.86], [5.8, 4.88, 18.85], [8.67, 2.5, 20.58], [2.9, 2.49, 20.6], [5.79, 0.15, 22.16], [0.01, 0.11, 22.23], [5.77, 11.62, 2.77], [0.0, 11.68, 2.77], [8.66, 14.02, 4.34], [2.88, 14.0, 4.35], [-0.01, 9.3, 5.99], [5.77, 9.28, 6.01], [2.88, 11.62, 7.78], [8.64, 11.65, 7.76], [5.77, 13.96, 9.32], [0.03, 13.99, 9.42], [8.75, 9.33, 10.83], [4.24, 6.82, 12.04], [0.02, 11.91, 12.98], [8.73, 12.0, 13.67], [2.98, 11.95, 13.74], [5.85, 9.7, 15.6], [0.04, 9.59, 15.5], [2.9, 7.27, 17.27], [8.7, 7.24, 17.17], [0.01, 11.94, 18.8], [5.8, 11.96, 18.83], [8.68, 9.58, 20.59], [2.9, 9.57, 20.6], [5.79, 7.22, 22.16], [0.0, 7.2, 22.23], [1.9, 5.62, 13.1]]}, "notes_on_the_results": {"doubts": ["For Cl in place of Sc, with one Sc vacancy, at the boundary: its route along [1-10] passes a form with an atom on another element's site, and such routes weren't sought systematically.", "For Cl in place of Sc, with one Sc vacancy, at the boundary: its route along [11-1] passes a form with an atom on another element's site, and such routes weren't sought systematically.", "For Cl in place of Sc, with one Sc vacancy, in the perfect crystal: its route in any direction passes a form with an atom on another element's site, and such routes weren't sought systematically.", "In the perfect crystal a lone Sc vacancy's lowest route passes through antisites in r²SCAN. Those weren't sought systematically beside the guest, so the guest's barrier may be too high, and its values don't compare with that vacancy's."]}, "run_times": ["search for forms and paths on the learned potential PET-MAD (239 atoms): 17,366 s on 16 vCPUs (AMD EPYC).", "r²SCAN relaxations of forms, paths and saddles in the DFT code, 20 runs (239 atoms): 10 to 206 s each on one H100.", "force constants on the learned potential PET-MAD, from which DFT's optimiser starts, 14 runs (239 atoms): 70 to 913 s each on 8 vCPUs (AMD EPYC, Intel Xeon).", "search for forms and paths on the learned potential PET-MAD, 19 runs (107 to 239 atoms): 6 to 3,891 s each on 8 vCPUs (AMD EPYC, Intel Xeon).", "r²SCAN single point, with a search for lower electronic states, in the DFT code, 10 runs (239 atoms): 42 to 51 s each on one H100.", "PBEsol stresses of the perfect crystal, for its lattice, in the DFT code (4 atoms): 5 s on 16 vCPUs (AMD EPYC).", "PBEsol single point, with a search for lower electronic states, in the DFT code, 5 runs (239 to 240 atoms): 27 to 39 s each on one H100.", "RPBE stresses of the perfect crystal, for its lattice, in the DFT code (4 atoms): 5 s on 16 vCPUs (AMD EPYC).", "RPBE single point, with a search for lower electronic states, in the DFT code, 5 runs (239 to 240 atoms): 31 to 34 s each on one H100.", "r²SCAN single point, with a search for lower electronic states, in the DFT code (240 atoms): 1,085 s on 16 vCPUs (AMD EPYC).", "PBEsol single point, with a search for lower electronic states, in the DFT code, in which at least one calculation stopped for want of memory: 94 s on 16 vCPUs (AMD EPYC).", "RPBE single point, with a search for lower electronic states, in the DFT code, in which at least one calculation stopped for want of memory: 93 s on 16 vCPUs (AMD EPYC).", "r²SCAN relaxations of forms, paths and saddles in the DFT code, 10 runs (107 atoms): 114 to 957 s each on 8 vCPUs (AMD EPYC 9755).", "r²SCAN single point, with a search for lower electronic states, in the DFT code, 8 runs (107 to 108 atoms): 233 to 323 s each on 8 vCPUs (AMD EPYC 9755, Intel Xeon).", "PBEsol single point, with a search for lower electronic states, in the DFT code, 5 runs (107 to 108 atoms): 114 to 143 s each on 8 vCPUs (AMD EPYC, AMD EPYC 9755).", "RPBE single point, with a search for lower electronic states, in the DFT code, 5 runs (107 to 108 atoms): 113 to 188 s each on 8 vCPUs (AMD EPYC, AMD EPYC 9755)."]}